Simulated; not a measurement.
{"formula": "SrSc2S4", "space_group": "Pnma", "property": "point defect", "of": {"defect": "Mg on Sc's site", "site": ["Sc", "4c", 0.0598, 0.25, 0.3903]}, "method": {"name": "r²SCAN supercell at one k-point, searched from several starting structures in PBEsol, corrected for its size, and set against HSE06's band edges", "program": "VASP 6.6.1, with our DFT code for the band edges and the permittivity, and pydefect 0.10.1 for the correction", "known_error": "Twenty-four acceptors' levels were 0.26 eV from measured ones on average, and mostly too deep; formation energies were 0.5 eV off for Schottky and Frenkel pairs, nearly all in halides, and a like calculation of neutral oxygen vacancies was 0.8 eV off."}, "notes": ["This Mg has no valence electron left to give once the defect's charge is −1, so at +1 the further holes are on the host's atoms. Only the nearest neighbours are listed, so longer bonds may be left out.", "The remaining notes are on the crystal's structure and ground state.", "The gap in r²SCAN is typically 20 to 30% too narrow, by our tests."], "caution": "Some of these results are doubtful; see the notes after them.", "structure": {"cell": {"a": 11.692, "b": 3.793, "c": 13.707}, "sites": [["Sr", "4c", 0.2392, 0.25, 0.1661], ["Sc", "4c", 0.0598, 0.25, 0.3903], ["Sc", "4c", 0.0811, 0.25, 0.9014], ["S", "4c", 0.0863, 0.25, 0.5747], ["S", "4c", 0.2964, 0.25, 0.8398], ["S", "4c", 0.3777, 0.25, 0.5269], ["S", "4c", 0.4721, 0.25, 0.2844]], "relaxed_in": "r²SCAN", "starting_structure": "a measured one from the Crystallography Open Database"}, "values": {"host_band_gap_eV": 2.33, "stable_charges": [1, -1], "further_charges_may_be_stable": true, "transition_levels": [{"charges": "+1/-1", "above_valence_band_eV": 0.16, "below_conduction_band_eV": 2.18}], "formation_energy_with_fermi_level_at_valence_band_top_eV": {"+1": 0.96, "-1": 1.28}, "formation_energy_with_fermi_level_in_mid_gap_eV": 0.11, "growth_for_these_energies": {"favours_the_defect": "most", "chemical_potentials_from_elements_at_0_K_eV": {"Mg": -3.35, "Sc": -5.63}, "in_equilibrium_with": ["elemental S", "solid SrS from the Materials Project", "solid MgS from the Materials Project"]}}, "ground_state": {"method": "r²SCAN", "program": "our DFT code", "energy_above_hull_meV_per_atom": 0, "magnetic_order": "none"}, "notes_on_the_results": {"notes": ["Charges from +1 to −1 were calculated, in a supercell of 84 atoms whose images lie 11.4 Å apart. There, at one mean-value k-point, away from Γ, VASP relaxed ten defect structures with PBEsol, and then, with r²SCAN, the best at each charge that the defect held. A relaxation stops, often at its first step in the second functional, once it is predicted to gain under 4 meV more in the first or 8 meV in the second, and that gain is counted. One that runs out of steps may have up to 50 meV left. The size correction (after Kumagai and Oba) uses a static permittivity of 15.1 to 18.8 by axis. Of two sites it is on the one that is lowest at a charge of −1, by 0.14 eV in PBEsol. Its other charges were started only there, and on another site its levels may differ.", "Aligned by the mean electrostatic potential, HSE06's valence-band top lies 0.34 eV below r²SCAN's, and its conduction-band bottom 0.26 eV above r²SCAN's, whose gap is 1.73 eV with the supercell's settings. Unless it is said below, a deep level stays put while those edges move, so its depth changes by that edge's shift.", "The level (+1/−1) takes more than one electron at once, but there the charge 0 lies 0.03 eV higher with its hole self-trapped (and its self-interaction taken out), so near that a negative U isn't shown.", "At a charge of −1, it has 6 S at 2.55 to 2.67 Å, where Sc had 6 S at 2.55 to 2.63 Å. At a charge of +1, it has 6 S at 2.42 to 2.69 Å, where Sc had 6 S at 2.55 to 2.63 Å, and lies 0.5 Å off the site, and two S have formed a bond of 2.14 Å.", "These further numbers aren't settled. The distortion that traps the hole costs 0.35 eV, so that its light would peak at 1.86 eV.", "With the Fermi level at the valence-band top, the formation energy is 1.15 eV at a charge of 0. By these runs that charge is never stable.", "With the Fermi level less than 1.06 eV below the conduction-band bottom its energy is below zero, so it would form until it had pushed the Fermi level back."]}, "run_times": {"this_property": ["Our DFT code, r²SCAN single point (28 atoms, 20 k-points): 49 s on 4 vCPUs (Intel Xeon Platinum 8259CL).", "Our DFT code, HSE06 single point with band energies (28 atoms, 24 k-points, bands at 2 k-points): 4.1 min on 32 vCPUs (AMD EPYC).", "Our DFT code, r²SCAN single point with band energies (28 atoms, 48 k-points, bands at 4 k-points): 11 s on 16 vCPUs (AMD EPYC).", "Our DFT code, r²SCAN DFPT Γ-point phonons, permittivity and Born charges with their ground state (28 atoms, 24 k-points, further k-points of its own for the field's response): 2.6 min on 16 vCPUs (AMD EPYC).", "pydefect, finite-size charge corrections, 17 runs: 2 to 6 s each on 4 vCPUs, summing to 49 s.", "Its runs, timed or not, include those on the perfect crystal, and any on an element, but not those behind its hull of competing phases."]}}